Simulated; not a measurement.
{"formula": "TlPuSn2Br8", "space_group": "P-1", "property": "relaxed structure and formation energy", "method": {"name": "r²SCAN+U (U = 1 eV on Pu)", "program": "dft", "known_error": "On 18 oxides and halides of Np and Pu in our tests, each left out of the fit of its elements' energies, it missed measured formation enthalpies by 0.04 eV per atom on average, but, partly against estimated enthalpies, it put some halides 0.05 to 0.27 too low."}, "notes": ["A learned potential took the relaxation's first steps, and DFT finished it. No distortion of lower symmetry was looked for, except any that an order of spins or orbitals brings, so the crystal may be unstable against one.", "The values with spin–orbit coupling rest on a further run, with no atom moved and the spins started along c. All the others leave it out.", "The hull is built from a list of measured and predicted phases of these elements, in the same method. Most of those were relaxed by a learned potential and then loosely by DFT, which in a few left the potential's cell as it was.", "The energies of the metals with a U, and of O₂, F₂ and Cl₂, each have a shift that is fitted to measured formation enthalpies.", "The density takes Pu's mass number as 244.", "A label such as Br1 counts that element's sites, in the structure's order.", "Our list of phases has no other structure of this formula, so none was compared.", "The moments on plutonium are the spins alone, without the orbital moment, which opposes the spin and is usually as large or larger. The real moments on plutonium, and their order, may be quite different, or they may vanish. With five 5f electrons plutonium's real moment is about 1 μB at most, and with six it is zero, so a larger spin here doesn't mean a larger real moment.", "Plutonium has no stable isotope, so this crystal is radioactive.", "The formation energy isn't corrected for spin–orbit coupling.", "In our tests on NpO₂ and PuO₂, the gap in r²SCAN+U was 0.9 to 1.4 eV too narrow (against the measured gaps in McCleskey et al., J. Appl. Phys. 113, 013515, 2013).", "r²SCAN+U can choose the wrong magnetic order, or give one to a crystal that really has none."], "caution": "Some of these results are doubtful; see the notes after them.", "values": {"formation_energy_eV_per_atom": -1.211, "energy_above_hull_meV_per_atom": 45, "band_gap_eV": 1.69, "gap_is_direct": false, "least_direct_gap_eV": 1.74, "density_g_per_cm3": 4.87, "volume_Å3_per_atom": 37.65, "magnetic_order": "ferromagnetic", "kind_of_order_is_decided_in_this_method": false, "net_moment_μB_per_formula_unit": 5.0, "band_gap_with_spin_orbit_eV": 1.71, "dimensions_of_bonding": 3, "is_polar": false, "nearest_neighbours_Å": {"Sn–Br": 2.69, "Pu–Br": 2.89, "Tl–Br": 3.26}, "neighbours": {"Tl": "6 Br (2 at 3.26 and 4 at 3.29 Å) [TlBr₆ octahedron, angles 75 to 105°]", "Pu": "6 Br (4 at 2.89 and 2 at 2.91 Å) [PuBr₆ octahedron, angles 87 to 93°]", "Sn": "5 Br at 2.69 to 3.23 Å [1 more Br at 3.55 Å]", "Br1 and Br4": "1 Pu at 2.89 Å, 1 Sn at 2.98 to 3.04 Å and 1 Tl at 3.26 to 3.29 Å", "Br2": "1 Sn at 2.86 Å and 1 Pu at 2.91 Å", "Br3": "2 Sn at 2.69 and 3.23 Å and 1 Tl at 3.29 Å"}, "lowest_mixture_of_other_formulas": [{"formula": "SnBr2", "space_group": "Pnma", "share_of_atoms": 0.5, "formation_energy_eV_per_atom": -0.831, "structure_is_from": "the Materials Project"}, {"formula": "Tl2PuBr5", "space_group": "Pnma", "share_of_atoms": 0.333, "formation_energy_eV_per_atom": -1.531, "structure_is_from": "Alexandria"}, {"formula": "PuBr3", "space_group": "C2/m", "share_of_atoms": 0.167, "formation_energy_eV_per_atom": -1.983, "structure_is_from": "the Materials Project"}], "energy_above_that_mixture_meV_per_atom": 45}, "structure": {"cell": {"a": 6.672, "b": 7.234, "c": 9.388, "alpha": 86.12, "beta": 88.35, "gamma": 88.91}, "sites": [["Tl", "1a", 0, 0, 0], ["Pu", "1b", 0, 0, 0.5], ["Sn", "2i", 0.4984, 0.5113, 0.7538], ["Br", "2i", 0.2351, 0.8285, 0.2805], ["Br", "2i", 0.2423, 0.3316, 0.4681], ["Br", "2i", 0.2632, 0.3712, 0.0456], ["Br", "2i", 0.2651, 0.8658, 0.7238]], "relaxed_in": "r²SCAN+U (U = 1 eV on Pu)", "before_relaxation": {"source": "a calculated one from the Alexandria database", "space_group": "P2/m", "cell": {"a": 6.958, "b": 9.099, "c": 7.231, "beta": 91.02}, "sites": [["Tl", "1a", 0, 0, 0], ["Pu", "1b", 0, 0.5, 0], ["Sn", "2l", 0.5, 0.2473, 0.5], ["Br", "2m", 0.2746, 0, 0.6319], ["Br", "2n", 0.2443, 0.5, 0.6773], ["Br", "4o", 0.2481, 0.2784, 0.1587]]}}, "notes_on_the_results": {"notes": ["The lowest orders that were compared lie within 1 meV per magnetic atom of each other, so in this method the crystal would order only below about 10 K, if at all, unless other pairs of spins couple more strongly.", "The crystal's relaxation moved far from the starting structure.", "The crystal's relaxation began in space group P2/m with 12 atoms in the primitive cell, and didn't keep that symmetry.", "Through its 6 Br, Tl shares edges with 2 Pu, and corners with 8 Sn. Through its 6 Br, Pu shares edges with 2 Tl, and corners with 6 Sn. Through its 5 Br, Sn shares an edge with 1 Sn, and corners with 4 Tl and 3 Pu.", "The formation energy is relative to hcp Tl, Pu's fitted energy, grey Sn and solid Br₂.", "The magnetic order is undecided, since the lowest states are too close to rank with confidence.", "The gap depends on the order: in r²SCAN+U and on the same k-points, another state, with opposed spins and no net moment, has a gap that is 0.11 eV wider.", "Occupations of the f shells' natural orbitals, out of 1 for each spin, with U = 1 eV on Pu: Pu, majority 1.00, 0.99 × 4, 0.08, 0.07 and minority 0.04 × 2, 0.03, 0.02, 0.01 × 2, 0.00. These 5f orbitals are found without spin–orbit coupling, which would mix them, so the real states are combinations of them.", "The electrons with a U may settle in several states, and this is the lowest that a search found in this cell. The orbitals with a U have less symmetry than the starting structure, and the atoms were free to follow. An order of f orbitals can distort a crystal far more here than it really does.", "The band gap is indirect, from the zone-boundary point k = (0, 0, 0.5) to the zone-boundary point k = (0.5, 0.5, 0). Both edges of the gap belong to the majority spin. The least direct gap within one spin lies at the zone-boundary point k = (0, 0, 0.5). Here k is in the reciprocal axes of the conventional cell."]}, "run_times": {"relaxation_and_ground_state": ["The learned potential PET-OMat, first guess at the structure, which DFT may not use (12 atoms): 8 s on 4 vCPUs (Intel Xeon).", "r²SCAN+U single point, 11 runs (12 atoms, spin-polarised): from 34 s (18 k-points, light settings) to 2.2 min (24 k-points) on 4 vCPUs, summing to 12 min.", "r²SCAN+U single point, 7 runs (24 atoms, 12 k-points, spin-polarised, light settings): 20 to 56 s each on 16 vCPUs, summing to 4.7 min.", "r²SCAN+U search for the lowest filling of the orbitals, 3 runs (12 atoms, 8 k-points, spin-polarised, light settings): 58 s to 4.1 min each on 4 vCPUs, summing to 6.3 min.", "r²SCAN+U relaxation, stopped by an error (12 atoms, 24 k-points, spin-polarised, 30 steps): 21 min on 16 vCPUs (Intel Xeon).", "r²SCAN+U relaxation, 5 runs (spin-polarised): from 88 s (12 atoms, 24 k-points, 2 steps) to 9.0 min (24 atoms, 48 k-points, 2 steps) on 16 vCPUs (Intel Xeon), summing to 20 min.", "r²SCAN+U single point with band energies, 3 runs (12 atoms, spin-polarised): from 34 s (18 k-points, bands at 15 k-points) to 2.4 min (96 k-points, bands at 37 k-points) on 16 vCPUs (Intel Xeon), summing to 4.6 min.", "r²SCAN+U+SOC single point with band energies (12 atoms, 18 k-points, bands at 15 k-points): 4.2 min on 16 vCPUs (Intel Xeon).", "Together these used 16 vCPU-hours."]}}